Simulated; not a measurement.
{"formula": "V4CrRu", "space_group": "Cmmm", "property": "orbital make-up of the electronic states", "method": {"name": "r²SCAN, with Löwdin's projections of the states", "program": "our DFT code", "known_error": "In our tests on 61 crystals, our DFT code and VASP agreed within 0.05 eV on a centre and 1 point on a share nine times in ten, but another choice of orbitals often changes a share by 10 to 60% of itself, and typically moves a centre by 0.1 eV, or by 0.3 for an early metal's d and 0.7 for a metal's p."}, "notes": ["Our DFT code projects the states on free atoms' orbitals, made orthogonal by Löwdin's method, and our own script averages over energy, so counts and shares are approximate.", "A shell's centre is the mean energy of the middle 80% of its filled states, over all its element's atoms, and its marks are the means around their 10% and 90% points. Its count includes its share of the bonds, so a formally empty shell has one too.", "Energies are from the Fermi level, and states are counted down to −12 eV, or −17 for V 3d and Cr 3d. A shell may have gaps between its marks, so its centre is a mean and needn't be a level. Weight in a distant band can pull a mark far out, and the centre too.", "Densities of states are of both spins, and are converged to about 5%, except beside narrow peaks and in dips. Those at the Fermi level are averaged over about 0.1 eV, so beside a steep edge they take in its tail.", "The rest of the states lies in shells that aren't named, such as most elements' outer s, or in no orbital, as between the atoms. Most metals' empty p shells aren't projected on, so their neighbours' counts and shares take in part of that weight.", "The remaining notes are on the crystal's structure and ground state.", "r²SCAN puts the magnetic metals Cr, Fe and Co too low in energy beside many of their compounds, so one that has been made can seem unstable, most of all where that element is among its competing phases."], "values": {"filled_shells": {"V 3d": {"electrons_per_atom": 3.9, "centre_eV": -1.79, "lower_mark_eV": -3.9, "upper_mark_eV": -0.5}, "Cr 3d": {"electrons_per_atom": 5.3, "centre_eV": -1.54, "lower_mark_eV": -3.6, "upper_mark_eV": -0.5}, "Ru 4d": {"electrons_per_atom": 7.3, "centre_eV": -3.41, "lower_mark_eV": -4.4, "upper_mark_eV": -1.6}}, "states_at_the_fermi_level_per_eV_per_atom": 0.44, "mean_states_per_eV_per_atom_in_ranges_from_the_fermi_level": {"−1.5 to 0 eV": 1.37, "−0.3 to 0 eV": 0.59, "0 to 0.3 eV": 0.41, "0 to 1.5 eV": 0.92}, "shares_at_the_fermi_level_percent": {"V 3d": 63, "Cr 3d": 12, "Ru 4d": 5, "the rest": 20}, "states_at_the_fermi_level_per_eV_per_atom_of_its_element": {"V 3d": 0.42, "Cr 3d": 0.31, "Ru 4d": 0.13}}, "structure": {"cell": {"a": 4.16, "b": 8.919, "c": 4.156}, "sites": [["V", "4i", 0, 0.3346, 0], ["V", "4j", 0, 0.1629, 0.5], ["Cr", "2a", 0, 0, 0], ["Ru", "2c", 0.5, 0, 0.5]], "relaxed_in": "r²SCAN", "starting_structure": "a calculated one from the Alexandria database"}, "ground_state": {"method": "r²SCAN", "program": "our DFT code", "energy_above_hull_meV_per_atom": 18, "magnetic_order": "none"}, "notes_on_the_results": {"notes": ["Within 1.5 eV of the Fermi level the density of states, per eV and atom and averaged over about 0.1 eV, is highest (1.96) at −0.75 eV. It stays above half of that from −2.18 to −0.38 eV, which reaches beyond those 1.5 eV. Within 1.5 eV of the Fermi level it is lowest (0.40) at +0.15 eV."]}, "run_times": {"this_property": ["Our DFT code, r²SCAN single point with density of states (6 atoms, 900 k-points, 4,624-point k-mesh for the density of states): 17 s on 16 vCPUs (AMD EPYC)."]}}